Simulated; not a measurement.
{"formula": "Hf4RhZn3", "space_group": "P4/mmm", "property": "optical response and colour of a metal", "method": {"name": "r²SCAN", "program": "dft", "known_error": "In our tests on 21 metals, its reflectance near 633 nm missed the measured one by 4 percentage points in the median, but by 19 to 28 in copper, TiN and AuAl₂, and in an earlier test by 38 in VN."}, "notes": ["The spectrum is that of independent particles, without local fields or spin–orbit coupling. The free electrons' damping isn't calculated, but taken as 0.1 eV. The transitions between bands are smeared by 0.1 eV, and their lifetimes, which would smooth peaks and dips, are left out.", "A reflectance is a flat surface's at normal incidence, and the colour is that of its mirror reflection in daylight. They and ε are means over polarisations. The film is free-standing and has that mean ε, and the sunlight is AM1.5G. The sphere is far smaller than the wavelength, and a value for a range is a mean over photon energy.", "The lowest plasmon is taken as the first energy at which ε₁ rises through zero with an ε₂ under 2, or under 5 if that zero is sharp. The strongest peak of energy loss can lie far higher. Over 8 eV ε₁ often grazes zero, so the plasmon can be many eV wide, and another zero could have counted. Its energy hasn't been tested against measurement."], "values": {"unscreened_plasma_energy_of_free_electrons_eV": 3.2, "least_unscreened_plasma_energy_over_polarisations_eV": 2.6, "polarisation_of_plasmon_and_onset": "across c", "lowest_plasmon_eV": 15.86, "interband_onset_eV": null, "reflectance_percent": {"450 nm": 52, "550 nm": 56, "633 nm": 57, "650 nm": 57}, "permittivity_at_633_nm": {"ε1": 0.3, "ε2": 25}, "interband_ε2": {"0.5 eV": 44, "0.75 eV": 32, "1 eV": 30, "1.25 eV": 31, "1.5 eV": 30, "2 eV": 24, "3 eV": 13, "5 eV": 9.6}, "colour_CIELAB": {"L*": 79, "a*": 0, "b*": 3, "C*": 3}, "sunlight_absorbed_by_an_opaque_piece_percent": 43, "daylight_through_a_10_nm_film_percent": 21, "width_of_hyperbolic_range_eV": 0.0, "absorption_of_a_small_sphere_in_water_um2_per_um3": {"400 to 700 nm": 15, "700 to 1350 nm": 4.4}, "mean_interband_ε2_from_800_to_2500_nm": 32}, "structure": {"cell": {"a": 3.297, "c": 12.907}, "sites": [["Hf", "2g", 0, 0, 0.1218], ["Hf", "2g", 0, 0, 0.3742], ["Rh", "1c", 0.5, 0.5, 0], ["Zn", "1d", 0.5, 0.5, 0.5], ["Zn", "2h", 0.5, 0.5, 0.2488]], "relaxed_in": "r²SCAN", "starting_structure": "a calculated one from the Alexandria database"}, "ground_state": {"method": "r²SCAN", "program": "dft", "energy_above_hull_meV_per_atom": 28, "magnetic_order": "none"}, "notes_on_the_results": {"notes": ["The free electrons' plasma energy is 3.20 eV (3.5 across c and 2.6 along c). The plasmon is given for light polarised across c, where the crystal conducts best. That polarisation's ε₁ first rises through zero at 0.85 eV, but with an ε₂ of 30 that is too damped to count as a plasmon. The lowest zero that is sharp, or has little loss, is the plasmon at 15.86 eV.", "Up to 8 eV, the mean ε₂ of the transitions between bands has a local peak of 13 at 4.2 eV. For light polarised across c, the ε₂ of the transitions between bands is already over 1 at 0.3 eV, the lowest energy that is looked at, so no onset is given. A clear window, in which it stays under 1 just above the plasmon, is looked for only where the plasmon lies under 5 eV.", "At 633 nm, by axis, ε is 0.88 + 24i across c and −0.87 + 28i along c. Depending on the polarisation, it reflects 56% across c and 60% along c, a contrast of 4 points.", "The absorption of a small sphere of it in water has no strong, clear peak between 0.5 and 5 eV, but rises to 55 μm² per μm³ by 5 eV. The sphere's plasmon needs ε₁ near −3.5 and a small ε₂.", "From 1.91 eV to 2.27 eV, ε₁ is negative for one polarisation and positive for another, and that is the widest of several such stretches. But to count as hyperbolic it has to be larger in size than ε₂ in both, and no such range is 0.05 eV wide. Within that stretch it comes nearest at 1.97 eV, where ε is 0.76 + 23i across c and −1.1 + 28i along c."]}, "run_times": {"this_property": ["r²SCAN single point with independent-particle optics (8 atoms, 484 k-points, 242-point k-mesh for the optics, 148 bands, k·p interpolation between the k-points): 1.7 min on 4 vCPUs (AMD EPYC)."]}}